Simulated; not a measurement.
{"formula": "GaAl3N4", "space_group": "P-43m", "property": "point defect", "of": {"defect": "Mg on Al's site"}, "method": {"name": "r²SCAN supercell at one k-point, searched from several starting structures in PBEsol, corrected for its size, and set against HSE06's band edges", "program": "VASP 6.6.1, with our DFT code for the band edges and the permittivity, and pydefect 0.10.1 for the correction", "known_error": "Twenty-four acceptors' levels were 0.26 eV from measured ones on average, and mostly too deep, and localised holes were up to 0.8 eV too deep; formation energies were 0.5 eV off for Schottky and Frenkel pairs, nearly all in halides, and a like calculation of neutral oxygen vacancies was 0.8 eV off."}, "notes": ["Aligned by the mean electrostatic potential, HSE06's valence-band top lies 0.65 eV below r²SCAN's, and its conduction-band bottom 0.01 eV below r²SCAN's, whose gap is 4.00 eV with the supercell's settings. Unless it is said below, a deep level stays put while those edges move, so its depth changes by that edge's shift.", "The remaining notes are on the crystal's structure and ground state.", "The gap in r²SCAN is typically 20 to 30% too narrow, by our tests."], "caution": "Some of these results are doubtful; see the notes after them.", "values": {"host_band_gap_eV": 4.63, "stable_charges": [0, -1], "further_charges_may_be_stable": true, "transition_levels": [{"charges": "0/-1", "above_valence_band_eV": 1.12, "below_conduction_band_eV": 3.51, "kind": "hole localised at the defect"}], "formation_energy_with_fermi_level_at_valence_band_top_eV": {"0": 2.2, "-1": 3.32}, "formation_energy_with_fermi_level_in_mid_gap_eV": 1.01, "growth_for_these_energies": {"favours_the_defect": "most", "chemical_potentials_from_elements_at_0_K_eV": {"Mg": -0.85, "Al": -2.23}, "in_equilibrium_with": ["the phases into which the crystal would decompose, in its place", "N₂ gas at 1000 K and 1 bar", "solid GaN from the Materials Project", "solid Mg₃N₂ from the Materials Project"]}, "unpaired_electrons": {"0": 1, "-1": 0}, "capture_of_a_carrier": {"charge_before": 0, "captures": "electron", "zero_phonon_line_eV": 3.51, "relaxation_energy_eV": 0.57, "mean_phonon_energy_meV": 72, "huang_rhys_factor": 7.8, "classical_barrier_to_nonradiative_capture_eV": 3.84, "emission_peak_if_radiative_eV": 2.95, "emission_width_at_300_K_eV": 0.51}}, "structure": {"cell": {"a": 4.401}, "sites": [["Ga", "1a", 0, 0, 0], ["Al", "3c", 0, 0.5, 0.5], ["N", "4e", 0.2555, 0.2555, 0.2555]], "relaxed_in": "r²SCAN", "starting_structure": "a calculated one from the Open Quantum Materials Database"}, "ground_state": {"method": "r²SCAN", "program": "our DFT code", "energy_above_hull_meV_per_atom": 20, "magnetic_order": "none"}, "notes_on_the_results": {"notes": ["Charges from +3 to −1 were calculated, in a supercell of 72 atoms whose images lie 9.8 Å apart. There, at one mean-value k-point, away from Γ, VASP relaxed 14 defect structures with PBEsol, and then, with r²SCAN, the best at each charge that the defect held. A relaxation stops, often at its first step in the second functional, once it is predicted to gain under 4 meV more in the first or 8 meV in the second, and that gain is counted. One that runs out of steps may have up to 50 meV left. The size correction (after Kumagai and Oba) uses a static permittivity of 8.4.", "At the level (0/−1) the hole is localised on a single N (one with 2 Al, 1 Ga and 1 Mg neighbours). Its energy is taken from the orbital that it empties, in the distorted cell with that orbital filled, since r²SCAN would spread it out, and moves with the valence-band top from r²SCAN to HSE06. It isn't known whether the defect can turn positive, since no starting structure put a second hole into the first one's distortion.", "At a charge of −1, it has 4 N at 2.02 Å, where Al had 4 N at 1.89 Å. At a charge of 0 the defect has the localised hole. 54% of its orbital is on one N, with 6% on another N nearby. The first N's 2 bonds to Al, of 1.85 Å, lengthen by 0.05 Å, its bond to Ga, of 1.91 Å, lengthens by 0.05 Å, and its bond to Mg, of 2.02 Å, lengthens by 0.14 Å.", "These energies put the crystal 20 meV per atom above its competing phases of other formulas, which is within the functional's error, so it is taken as level with them, which narrows the chemical potentials' range or fixes them.", "At a charge of 0 the defect can capture an electron from the conduction-band bottom, which frees 3.51 eV. The atoms then move, by 1.0 amu^½ Å in mass-weighted distance, and give 0.57 eV to phonons, so the emission peaks at 2.95 eV. Of that relaxation, 0.20 eV is the correction for the cell's size, mostly for the ions' polarisation beyond it. The motion and its forces are only those within the cell. By the forces that set off that motion, the phonons' mean energy is 72 meV, and so the Huang–Rhys factor is 7.8. That makes the band 0.48 eV wide at half its height in the cold, and 0.51 eV at 300 K. The two states' parabolas cross 3.8 eV up, which is the classical barrier to capture without light. Any error in HSE06's gap passes into these energies. Stiff modes rule the phonons' mean energy, so the Huang–Rhys factor is a lower bound. In our tests in GaN, this method's emission peaks were 0.15 to 0.9 eV too low.", "With the Fermi level at the valence-band top, the formation energy is 3.24 eV at a charge of +2. By these runs that charge is never stable, and in a larger cell the defect may not keep it.", "N₂ is taken as no richer than at 1000 K and 1 bar, and all else is at 0 K. With the Fermi level less than 1.31 eV below the conduction-band bottom its energy is below zero, so it would form until it had pushed the Fermi level back.", "Only the nearest neighbours are listed, so longer bonds may be left out. HSE06 often makes so wide a gap too narrow, by a few tenths of an eV or, in the widest, by over 2 eV, so levels may lie further from one edge or both than is given, and one just inside the true gap may be missed. The edges' error also passes into the formation energies of charged states, and of those with a shallow or localised carrier.", "The remaining notes are on the crystal's structure and ground state.", "Another structure of this formula, one from Alexandria in space group Pmn2_1, lies 18 meV per atom below the crystal."]}, "run_times": {"this_property": ["Our DFT code, r²SCAN single point (8 atoms, 5×5×5 k-mesh): 5 s on 4 vCPUs (AMD EPYC).", "Our DFT code, HSE06 single point with band energies (8 atoms, 54 k-points, bands at 1 k-point): 8 s on 16 vCPUs (AMD EPYC).", "Our DFT code, r²SCAN single point with band energies (8 atoms, 256 k-points, bands at 4 k-points): 6 s on 4 vCPUs (AMD EPYC).", "Our DFT code, r²SCAN DFPT Γ-point phonons, permittivity and Born charges with their ground state (8 atoms, 5×5×5 k-mesh, further k-points of its own for the field's response): 20 s on 4 vCPUs (AMD EPYC).", "pydefect, finite-size charge corrections, 19 runs: 2 to 4 s each on 4 vCPUs (Intel Xeon), summing to 55 s.", "Its runs, timed or not, include those on the perfect crystal, and any on an element, but not those behind its hull of competing phases."]}}